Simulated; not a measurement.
{"formula": "LaPd5Ag2", "space_group": "I4/mmm", "property": "optical response and colour of a metal", "method": {"name": "r²SCAN", "program": "dft", "known_error": "In our tests on 21 metals, its reflectance near 633 nm missed the measured one by 4 percentage points in the median, but by 19 to 28 in copper, TiN and AuAl₂, and in an earlier test by 38 in VN."}, "notes": ["The spectrum is that of independent particles, without local fields or spin–orbit coupling. The free electrons' damping isn't calculated, but taken as 0.1 eV. The transitions between bands are smeared by 0.1 eV, and their lifetimes, which would smooth peaks and dips, are left out.", "A reflectance is a flat surface's at normal incidence, and the colour is that of its mirror reflection in daylight. They and ε are means over polarisations. The film is free-standing and has that mean ε, and the sunlight is AM1.5G. The sphere is far smaller than the wavelength, and a value for a range is a mean over photon energy.", "r²SCAN puts the filled d bands of Ag too high, so any transitions from them begin too low, in a true metal by some tenths of an eV. r²SCAN misplaces the f levels of La, so the transitions from or to them are unreliable.", "The lowest plasmon is taken as the first energy at which ε₁ rises through zero with an ε₂ under 2, or under 5 if that zero is sharp. The strongest peak of energy loss can lie far higher. Over 8 eV ε₁ often grazes zero, so the plasmon can be many eV wide, and another zero could have counted. Its energy hasn't been tested against measurement."], "values": {"unscreened_plasma_energy_of_free_electrons_eV": 3.76, "least_unscreened_plasma_energy_over_polarisations_eV": 3.67, "polarisation_of_plasmon_and_onset": "none, as they are those of the mean ε", "lowest_plasmon_eV": 8.9, "interband_onset_eV": null, "reflectance_percent": {"450 nm": 50, "550 nm": 55, "633 nm": 57, "650 nm": 57}, "permittivity_at_633_nm": {"ε1": -1.1, "ε2": 24}, "interband_ε2": {"0.5 eV": 6.2, "0.75 eV": 18, "1 eV": 39, "1.25 eV": 40, "1.5 eV": 28, "2 eV": 23, "3 eV": 12, "5 eV": 7.8}, "plasmonic_quality_−ε1/ε2_at_633_nm": 0.04, "colour_CIELAB": {"L*": 79, "a*": 1, "b*": 4, "C*": 4}, "sunlight_absorbed_by_an_opaque_piece_percent": 44, "daylight_through_a_10_nm_film_percent": 23, "width_of_hyperbolic_range_eV": 0.0, "absorption_of_a_small_sphere_in_water_um2_per_um3": {"400 to 700 nm": 16, "700 to 1350 nm": 4.2}, "mean_interband_ε2_from_800_to_2500_nm": 28}, "structure": {"cell": {"a": 4.218, "c": 15.573}, "sites": [["La", "2a", 0, 0, 0], ["Pd", "2b", 0, 0, 0.5], ["Pd", "8g", 0, 0.5, 0.1308], ["Ag", "4e", 0, 0, 0.2513]], "relaxed_in": "r²SCAN", "starting_structure": "a calculated one from the Alexandria database"}, "ground_state": {"method": "r²SCAN", "program": "dft", "energy_above_hull_meV_per_atom": 19, "magnetic_order": "none"}, "notes_on_the_results": {"notes": ["The free electrons' plasma energy is 3.76 eV (3.7 across c and 3.9 along c). The mean ε₁ first rises through zero at 0.57 eV, but with an ε₂ of 15 that is too damped to count as a plasmon. The lowest zero that is sharp, or has little loss, is the plasmon at 8.90 eV.", "Up to 8 eV, the mean ε₂ of the transitions between bands has a local peak of 45 at 1.1 eV. It is already over 1 at 0.3 eV, the lowest energy that is looked at, so no onset is given. A clear window, in which it stays under 1 just above the plasmon, is looked for only where the plasmon lies under 5 eV.", "At 633 nm, depending on the polarisation, it reflects 58% across c and 55% along c, a contrast of 3 points.", "The absorption of a small sphere of it in water has no strong, clear peak between 0.5 and 5 eV, but rises to 62 μm² per μm³ by 5 eV. The sphere's plasmon needs ε₁ near −3.5 and a small ε₂.", "From 1.13 eV to 1.93 eV, ε₁ is negative for one polarisation and positive for another, and that is the widest of several such stretches. But to count as hyperbolic it has to be larger in size than ε₂ in both, and no such range is 0.05 eV wide. Within that stretch it comes nearest at 1.25 eV, where ε is 8.4 + 42i across c and −7.9 + 38i along c."]}, "run_times": {"this_property": ["r²SCAN single point with independent-particle optics (8 atoms, 400 k-points, 200-point k-mesh for the optics, 149 bands, k·p interpolation between the k-points): 61 s on 4 vCPUs (AMD EPYC)."]}}